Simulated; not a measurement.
{"material": "amorphous As₉S₈₅Se₆", "nominal_atomic_percent": {"As": 9.0, "S": 85.0, "Se": 6.0}, "how_its_cells_were_made": "A learned potential (a NEP) cooled 6 melts of about 100 atoms (starting temperature 1200 K) at 0.7 K/ps, under 0.3 GPa, and another, PET-MAD, annealed them. VASP, in r²SCAN+rVV10 without spin, then relaxed each glass's atoms and volume at 0 K. The melts were cooled under a load, which was chosen to bring six trial glasses near their measured densities. So fast a quench leaves more disorder than a real glass has, and the composition may really crystallise or unmix.", "cell": "Number 2 of 6. One cell's values scatter about the glass's.", "atoms_in_the_cell": {"As": 8, "S": 83, "Se": 6}, "structure": {"method": "A learned potential's quench, last relaxed in r²SCAN+rVV10 by our DFT code.", "cubic_cell_side_angstrom": 13.753, "positions_angstrom": {"As": [[6.97, 2.62, 7.91], [8.12, 6.97, 8.13], [9.25, 13.3, 8.63], [12.34, 11.23, 13.21], [3.41, 1.63, 11.78], [12.2, 5.05, 2.63], [3.9, 9.73, 0.73], [7.82, 10.47, 3.63]], "S": [[11.84, 2.64, 11.28], [2.02, 0.65, 7.0], [7.68, 5.15, 11.21], [7.37, 5.33, 1.71], [0.15, 6.18, 3.59], [0.06, 0.77, 13.33], [1.91, 2.62, 6.8], [12.21, 0.79, 11.95], [12.64, 9.57, 3.39], [13.27, 11.52, 11.19], [8.93, 4.41, 0.79], [11.1, 0.8, 5.51], [3.01, 4.87, 2.59], [8.59, 10.95, 0.38], [0.51, 10.8, 0.72], [0.94, 3.8, 12.73], [12.02, 4.0, 5.87], [4.29, 9.37, 7.43], [3.05, 10.77, 6.59], [11.9, 13.11, 6.73], [12.13, 7.27, 9.71], [12.99, 1.37, 1.37], [7.85, 3.93, 6.24], [7.76, 13.67, 11.76], [3.74, 3.53, 7.32], [5.01, 2.52, 10.39], [9.95, 10.08, 6.3], [6.51, 11.66, 6.97], [0.83, 5.53, 11.64], [12.6, 2.18, 5.12], [11.72, 9.03, 13.04], [9.79, 5.39, 8.23], [3.78, 7.42, 6.99], [11.5, 13.55, 8.7], [0.69, 9.77, 11.03], [7.19, 13.41, 6.0], [7.31, 6.96, 10.24], [1.77, 13.31, 3.39], [7.69, 8.55, 4.82], [8.45, 1.64, 12.66], [8.94, 1.79, 8.64], [8.31, 0.33, 2.01], [9.66, 11.38, 4.71], [13.59, 13.17, 3.93], [4.18, 7.92, 3.65], [0.97, 6.98, 13.12], [0.99, 1.97, 9.87], [9.36, 12.78, 10.88], [9.57, 1.01, 0.52], [1.1, 0.19, 8.94], [7.0, 10.3, 13.01], [11.08, 9.02, 9.61], [6.28, 6.27, 0.17], [6.03, 4.9, 12.42], [2.94, 6.93, 13.68], [2.12, 6.93, 8.13], [12.34, 13.39, 2.26], [6.43, 12.03, 8.97], [0.08, 9.85, 5.07], [4.48, 5.88, 3.65], [4.0, 8.38, 12.65], [5.36, 11.31, 0.02], [3.7, 0.44, 1.01], [4.85, 0.51, 2.66], [13.01, 2.96, 9.48], [5.86, 1.07, 6.6], [11.03, 6.82, 1.92], [2.7, 11.41, 3.32], [1.45, 4.6, 3.89], [0.09, 9.09, 1.78], [2.93, 3.44, 13.1], [0.65, 6.63, 6.75], [8.99, 9.59, 1.86], [6.84, 5.65, 6.69], [4.53, 12.77, 9.49], [10.73, 5.78, 10.0], [4.02, 11.48, 4.86], [7.79, 1.84, 3.29], [5.38, 8.76, 2.19], [9.7, 8.3, 5.34], [10.81, 4.86, 4.47], [5.02, 0.84, 13.17], [2.06, 10.14, 9.63]], "Se": [[3.72, 11.24, 10.81], [13.12, 8.47, 6.64], [3.85, 4.14, 9.43], [5.77, 2.57, 2.7], [10.28, 5.99, 0.01], [10.09, 9.2, 11.6]]}}, "density": {"method": "The volume that VASP's r²SCAN+rVV10 gave after the learned potential's quench.", "known_error": "It was about 4% under the measured density in 32 chalcogenide glasses and films.", "g_per_cm3": 2.38}, "thermal_conductivity": {"method": "Calculated by the harmonic theory of Allen and Feldman, in r²SCAN+rVV10 without spin, by our plane-wave PAW DFT code. That relaxed the cell's atoms again at its volume, to 0.003 eV/Å, and found its force constants by perturbation theory, at 300 eV and Γ. They were interpolated to 4×4×4 wavevectors, with the long-ranged forces of the Born charges. A mode's diffusivity sums its couplings to the others by the heat flux, and we gave that sum's delta function a Gaussian's standard deviation of 0.64 meV, which is four spacings of the lower half of the modes. The modes have Bose–Einstein statistics, and the structure is frozen at every temperature. Anharmonicity, the long free paths of sound waves, any electrons' heat and a film's interfaces are left out.", "known_error": "It usually reads low, and it failed its check on changes. For about 35 chalcogenide glasses and films at room temperature, it gave a median of about 0.75 of the measured value, and 0.6 to 1.15 for eight in ten. Most bulk selenides read about 0.7, as did Ge₂Sb₂Te₅, the best-measured film, while one laboratory's films and two Te-rich glasses mostly read high. It followed the changes among bulk Ge–Ga–Se glasses, but among like tellurides it did worse than assuming none. Other temperatures are unchecked, and many such glasses soften or crystallise below 600 K.", "at_300_k_w_per_m_k": 0.15, "along_x_y_and_z_at_300_k_w_per_m_k": [0.154, 0.136, 0.16], "by_temperature_w_per_m_k": {"100 K": 0.134, "150 K": 0.143, "200 K": 0.147, "250 K": 0.149, "300 K": 0.15, "400 K": 0.151, "500 K": 0.152, "600 K": 0.152}}, "dielectric_response": {"method": "Perturbation theory in r²SCAN+rVV10 by our DFT code, on one shifted k-point, with the ions' part from the harmonic modes at Γ. One soft mode can dominate that part in a cell.", "known_error": "These weren't checked against measurements, and defect levels in a quenched cell's gap can inflate them. In 99 chalcogenide cells the electronic constant was a median 6% above that of a method in VASP, and the static one 9%.", "electronic_dielectric_constant": 5.05, "static_dielectric_constant": 5.57, "mean_born_charges_e": {"As": 1.64, "S": -0.18, "Se": 0.33}}, "run_times": ["r²SCAN+rVV10 relaxation, perturbation theory with a field and Allen–Feldman sums in our DFT code (97 atoms): 389 s on 16 vCPUs (AMD EPYC)."]}